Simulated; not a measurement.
{"formula": "CuPtIrS4", "space_group": "Imma", "property": "relaxed structure and formation energy", "method": {"name": "r²SCAN", "program": "dft", "known_error": "On compounds other than oxides and halides in our tests, it missed measured formation enthalpies by 0.06 eV per atom and volumes by 1.6% on average. Its competing phases and elements may have used any of our builds. Put on one zero, their energies agreed within 0.13 meV per atom in nine of ten, but about one magnetic run in fifty ended in another state."}, "notes": ["A learned potential took the relaxation's first steps, and DFT finished it. No distortion of lower symmetry was looked for, except any that an order of spins or orbitals brings, so the crystal may be unstable against one.", "The values with spin–orbit coupling rest on a further run, with no atom moved. All the others leave it out.", "The hull is built from a list of measured and predicted phases of these elements, in the same method. Most of those were relaxed by a learned potential and then loosely by DFT, which in a few left the potential's cell as it was.", "In our tests the cohesive energies of 22 transition metals missed by 0.4 eV per atom on average, and a compound carries its elements' errors in proportion.", "A label such as S1 counts that element's sites, in the structure's order.", "The formation energy is relative to fcc Cu, fcc Pt, fcc Ir and orthorhombic S₈.", "Our list of phases has no other structure of this formula, so none was compared.", "r²SCAN puts Cu's and Ag's filled d levels too high, so such a compound's gap is typically 0.6 to 1.1 eV too narrow, and can close."], "caution": "Some of these results are doubtful; see the notes after them.", "values": {"formation_energy_eV_per_atom": -0.509, "energy_above_hull_meV_per_atom": 0, "cohesive_energy_eV_per_atom": 4.58, "band_gap_eV": 0.3, "gap_is_direct": true, "least_direct_gap_eV": 0.3, "density_g_per_cm3": 7.89, "volume_Å3_per_atom": 17.41, "magnetic_order": "none", "formation_energy_with_spin_orbit_eV_per_atom": -0.511, "band_gap_with_spin_orbit_eV": 0.3, "least_direct_gap_with_spin_orbit_eV": 0.3, "dimensions_of_bonding": 3, "is_polar": false, "nearest_neighbours_Å": {"Cu–S": 2.31, "Ir–S": 2.37, "Pt–S": 2.39}, "neighbours": {"Cu": "4 S (2 at 2.31 and 2 at 2.33 Å) [CuS₄ tetrahedron]", "Pt": "6 S (4 at 2.39 and 2 at 2.40 Å) [PtS₆ octahedron, angles 85 to 95°]", "Ir": "6 S at 2.37 Å [IrS₆ octahedron, angles 84 to 96°]", "S1": "1 Cu at 2.33 Å, 1 Ir at 2.37 Å and 2 Pt at 2.39 Å", "S2": "1 Cu at 2.31 Å, 2 Ir at 2.37 Å and 1 Pt at 2.40 Å"}, "shortest_distances_of_other_pairs_Å": {"Pt–Ir": 3.5, "Pt–Pt": 3.51, "Ir–Ir": 3.51}, "lowest_mixture_of_other_formulas": [{"formula": "CuIrS3", "space_group": "Cmc2_1", "share_of_atoms": 0.714, "formation_energy_eV_per_atom": -0.469, "structure_is_from": "our own calculations"}, {"formula": "PtS", "space_group": "P4_2/mmc", "share_of_atoms": 0.286, "formation_energy_eV_per_atom": -0.546, "structure_is_from": "the Materials Project"}], "energy_above_that_mixture_meV_per_atom": -18}, "structure": {"cell": {"a": 7.013, "b": 7.018, "c": 9.905}, "sites": [["Cu", "4e", 0, 0.25, 0.6224], ["Pt", "4c", 0.25, 0.25, 0.25], ["Ir", "4a", 0, 0, 0], ["S", "8h", 0, 0.0183, 0.2387], ["S", "8i", 0.2273, 0.25, 0.0086]], "relaxed_in": "r²SCAN", "before_relaxation": {"source": "a calculated one from the Alexandria database", "space_group": "Imma", "cell": {"a": 7.07, "b": 7.076, "c": 9.987}, "sites": [["Cu", "4e", 0, 0.25, 0.6224], ["Pt", "4c", 0.25, 0.25, 0.25], ["Ir", "4a", 0, 0, 0], ["S", "8h", 0, 0.0193, 0.2378], ["S", "8i", 0.2257, 0.25, 0.009]]}}, "notes_on_the_results": {"notes": ["With a gap as narrow as this crystal's, r²SCAN can put the wrong valley lowest, as it does in Ge.", "Through its 4 S, Cu shares corners with 6 Pt and 6 Ir. Through its 6 S, Pt shares edges with 2 Pt and 4 Ir, and corners with 6 Cu. Through its 6 S, Ir shares edges with 4 Pt and 2 Ir, and corners with 6 Cu.", "The relaxed crystal is itself among the listed phases, one from Alexandria.", "No moments survive from a start with parallel spins.", "The band gap is direct, at the zone-boundary point k = (0, 0, 1). Here k is in the reciprocal axes of the conventional cell.", "Spin–orbit coupling changes the gap by at most a third, and on average narrows the direct gaps by under a third of the least one, so the bands are taken not to be inverted by it."]}, "run_times": {"relaxation_and_ground_state": ["The learned potential PET-MAD, first guess at the structure, which DFT may not use (14 atoms): 12 s on 4 vCPUs (AMD EPYC).", "r²SCAN single point, 6 runs (14 atoms): from 7 s (48 k-points, light settings) to 48 s (6×6×6 k-mesh) on 4 vCPUs (AMD EPYC), summing to 1.8 min.", "r²SCAN relaxation (14 atoms, 4×4×4 k-mesh, 5 steps): 18 s on 4 vCPUs (AMD EPYC).", "r²SCAN single point with band energies (14 atoms, 5×5×5 k-mesh, bands at 95 k-points): 8 s on 16 vCPUs (AMD EPYC).", "r²SCAN single point with band energies (14 atoms, 5×5×5 k-mesh, bands at 4 k-points): 14 s on 4 vCPUs (AMD EPYC).", "r²SCAN+SOC single point with band energies, 2 runs (14 atoms, 48 k-points): 17 s (with a search for the band edges over many further k-points) and 21 s (bands at 10 k-points) on 16 vCPUs.", "Together these used 23 vCPU-minutes."]}}